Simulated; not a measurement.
{"formula": "OsBrCl6", "space_group": "C2/c", "property": "altermagnetism and spin splitting", "method": {"name": "r²SCAN+rVV10", "program": "dft", "known_error": "Its classing of a given order agreed with a second analysis for all 137 antiferromagnets in our tests, so it is as sure as the calculated order and structure."}, "notes": ["The values leave out spin–orbit coupling.", "The remaining notes are on the crystal's structure and ground state.", "Without a U, the gap in r²SCAN+rVV10 of a compound with moments on an open d shell can be several times too narrow.", "The magnetic orders were compared without spin–orbit coupling, which is strong on Os, and can change which is lowest.", "r²SCAN+rVV10 can choose the wrong magnetic order, or give one to a crystal that really has none."], "values": {"is_altermagnet": false, "largest_spin_moment_within_a_sphere_μB": 1.45, "best_other_order_less_best_altermagnet_meV_per_magnetic_atom": -7.9}, "structure": {"cell": {"a": 9.77, "b": 9.129, "c": 10.252, "beta": 100.31}, "sites": [["Os", "4c", 0.25, 0.25, 0], ["Br", "4e", 0, 0.5092, 0.25], ["Cl", "8f", 0.0354, 0.1869, 0.0407], ["Cl", "8f", 0.172, 0.4919, 0.9488], ["Cl", "8f", 0.1855, 0.1758, 0.7863]], "relaxed_in": "r²SCAN+rVV10", "starting_structure": "a calculated one from the Alexandria database"}, "ground_state": {"method": "r²SCAN+rVV10", "program": "dft", "energy_above_hull_meV_per_atom": 39, "magnetic_order": "antiferromagnetic"}, "notes_on_the_results": {"notes": ["In the calculated order, spins are opposed in all of the Os–Os pairs at 6.42 Å and in all at 6.69 Å. The real crystal's pattern can be another.", "It isn't an altermagnet, since a translation takes one spin's atoms to the other's, which makes the two spins' bands the same at every k-point. Of the orders that were searched, the best altermagnet lies 7.9 meV per Os higher. That compares the best order of each sort on the structure and k-points of the search's rougher runs, and so leaves out what each gains by relaxing."]}}